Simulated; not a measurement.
{"series": "Core levels after a step on α-cristobalite SiO₂(101) with 4.9 single silanols per nm²: first MCl₅ binds at O–H and loses Cl as HCl; and in this step H₂O replaces the grafted group's Cl with OH, releasing HCl", "what_changes": "the central atom M", "about": "These values are gathered from the members' own records, and the series may have further members that aren't given here. A pair of members is compared in the methods that have both. The methods disagree on it if two put it in opposite orders, each by more than any stated margin, and it's otherwise too close to tell if one is within that margin. Signs are counted likewise. A percentage is null where the mean size is within the margin. Agreement between methods doesn't show that they're right.", "quantities": [{"quantity": "Cl 2p3/2 binding energy from the clean face's vacuum level, in eV", "methods_and_checks": ["Plane-wave PAW DFT in VASP 6.6.1, as the difference of total energies with and without a core hole, corrected on a surface for the hole's periodic images. Each functional takes the same structure, which r²SCAN+rVV10 in our DFT code relaxed, mostly from a learned potential's proposal. Each element's binding energies are tied to one measured line, so the functionals' agreement on their size shows little, and it's their changes between members that test them. The runs have a frozen core, and on our test molecules r²SCAN's 2p shifts of Al, Si, P and S were on average 6 to 7% larger than all-electron PySCF's, by up to 0.6 eV, and some metals' were off by as large a share or more. A small shift whose initial- and final-state parts nearly cancel can be off by a larger one. A member with unlike atoms of an element gives the sort that its note names. Unless the quantity names an element, that atom can be of another element from one member to the next, as the one that binds comes first. Outside metals each face has its own zero, its vacuum level, so a change of binding energy between faces includes that of their potentials, and spectra wouldn't show it as it stands. Members can differ in their site and coverage, and their own records have the known errors."], "members": [{"member": "Mo", "note": "2p3/2 of Cl in Cl3HMoO, bonded to Mo; its sort is unchecked against measurements", "r²SCAN": 204.63, "HSE06": 204.69, "PBEsol": 204.63}, {"member": "Ta", "note": "2p3/2 of Cl in Cl3HOTa, bonded to Ta; the mean of 2 at 204.75 and 1 at 205.50 in r²SCAN; its own record has a doubt; its sort is unchecked against measurements", "r²SCAN": 205.0, "HSE06": 205.06, "PBEsol": 204.99}, {"member": "W", "note": "2p3/2 of Cl in Cl3HOW, bonded to W; the mean of 1 at 204.38 and 2 at 204.82 in r²SCAN; its sort is unchecked against measurements", "r²SCAN": 204.67, "HSE06": 204.72, "PBEsol": 204.67}], "agreement": {"margin": 0.1, "all methods": {"on_each_member's_sign": {"agree": 3, "disagree": 0}, "on_each_pair's_order": {"agree": 2, "disagree": 0, "too_close_to_tell": 1}}, "HSE06 against r²SCAN": {"on_each_member's_sign": {"agree": 3, "disagree": 0}, "on_each_pair's_order": {"agree": 2, "disagree": 0, "too_close_to_tell": 1}, "mean_difference": 0.0567, "mean_absolute_difference_as_percent_of_the_mean_size": 0.0, "mean_absolute_difference_in_changes_between_members_as_percent_of_their_mean_size": 2.7}, "PBEsol against r²SCAN": {"on_each_member's_sign": {"agree": 3, "disagree": 0}, "on_each_pair's_order": {"agree": 2, "disagree": 0, "too_close_to_tell": 1}, "mean_difference": -0.00333, "mean_absolute_difference_as_percent_of_the_mean_size": 0.0, "mean_absolute_difference_in_changes_between_members_as_percent_of_their_mean_size": 2.7}}}, {"quantity": "O 1s binding energy from the clean face's vacuum level, in eV", "methods_and_checks": ["Plane-wave PAW DFT in VASP 6.6.1, as the difference of total energies with and without a core hole, corrected on a surface for the hole's periodic images. Each functional takes the same structure, which r²SCAN+rVV10 in our DFT code relaxed, mostly from a learned potential's proposal. Each element's binding energies are tied to one measured line, so the functionals' agreement on their size shows little, and it's their changes between members that test them. The runs have a frozen core, and on our test molecules r²SCAN's 2p shifts of Al, Si, P and S were on average 6 to 7% larger than all-electron PySCF's, by up to 0.6 eV, and some metals' were off by as large a share or more. A small shift whose initial- and final-state parts nearly cancel can be off by a larger one. A member with unlike atoms of an element gives the sort that its note names. Unless the quantity names an element, that atom can be of another element from one member to the next, as the one that binds comes first. Outside metals each face has its own zero, its vacuum level, so a change of binding energy between faces includes that of their potentials, and spectra wouldn't show it as it stands. Members can differ in their site and coverage, and their own records have the known errors."], "members": [{"member": "Mo", "note": "1s of O in Cl3HMoO, bonded to H and Mo; its sort is unchecked against measurements", "r²SCAN": 537.79, "HSE06": 537.82, "PBEsol": 537.78}, {"member": "Ta", "note": "1s of O in Cl3HOTa, bonded to H and Ta; its own record has a doubt; its sort is unchecked against measurements", "r²SCAN": 538.27, "HSE06": 538.26, "PBEsol": 538.24}, {"member": "W", "note": "1s of O in Cl3HOW, bonded to H and W; its own record has a doubt; its sort is unchecked against measurements. Its energy was slow to settle, probably as electrons drifted into a level that the hole pulls down, so every functional's value may include some or all of that transfer.", "HSE06": 538.05, "PBEsol": 538.02}]}, {"quantity": "shift from the substrate's own line, of a surface atom that the species has changed, in eV", "methods_and_checks": ["Plane-wave PAW DFT in VASP 6.6.1, as the difference of total energies with and without a core hole, corrected on a surface for the hole's periodic images. Each functional takes the same structure, which r²SCAN+rVV10 in our DFT code relaxed, mostly from a learned potential's proposal. Each element's binding energies are tied to one measured line, so the functionals' agreement on their size shows little, and it's their changes between members that test them. The runs have a frozen core, and on our test molecules r²SCAN's 2p shifts of Al, Si, P and S were on average 6 to 7% larger than all-electron PySCF's, by up to 0.6 eV, and some metals' were off by as large a share or more. A small shift whose initial- and final-state parts nearly cancel can be off by a larger one. A member with unlike atoms of an element gives the sort that its note names. Unless the quantity names an element, that atom can be of another element from one member to the next, as the one that binds comes first. Outside metals each face has its own zero, its vacuum level, so a change of binding energy between faces includes that of their potentials, and spectra wouldn't show it as it stands. Members can differ in their site and coverage, and their own records have the known errors."], "members": [{"member": "Mo", "note": "1s of surface O bonded to Si, and to Mo of the species; its sort is unchecked against measurements", "r²SCAN": 0.35, "HSE06": 0.41, "PBEsol": 0.36}, {"member": "Ta", "note": "1s of surface O bonded to Si, and to Ta of the species; its own record has a doubt; its sort is unchecked against measurements", "r²SCAN": -0.26, "HSE06": -0.25, "PBEsol": -0.23}, {"member": "W", "note": "1s of surface O bonded to Si, and to W of the species; its sort is unchecked against measurements", "r²SCAN": -0.32, "HSE06": -0.29, "PBEsol": -0.27}], "agreement": {"margin": 0.1, "all methods": {"on_each_member's_sign": {"agree": 3, "disagree": 0}, "on_each_pair's_order": {"agree": 2, "disagree": 0, "too_close_to_tell": 1}}, "HSE06 against r²SCAN": {"on_each_member's_sign": {"agree": 3, "disagree": 0}, "on_each_pair's_order": {"agree": 2, "disagree": 0, "too_close_to_tell": 1}, "mean_difference": 0.0333, "mean_absolute_difference_as_percent_of_the_mean_size": 10.8, "mean_absolute_difference_in_changes_between_members_as_percent_of_their_mean_size": 7.5}, "PBEsol against r²SCAN": {"on_each_member's_sign": {"agree": 3, "disagree": 0}, "on_each_pair's_order": {"agree": 2, "disagree": 0, "too_close_to_tell": 1}, "mean_difference": 0.03, "mean_absolute_difference_as_percent_of_the_mean_size": 9.7, "mean_absolute_difference_in_changes_between_members_as_percent_of_their_mean_size": 6.0}}}]}